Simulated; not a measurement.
{"formula": "Y5FeAg2", "space_group": "Pbam", "property": "electric field gradients and quadrupole couplings", "method": {"name": "r²SCAN", "program": "dft", "known_error": "In our tests on 74 crystals, none a known magnet or with a U, 83 quadrupole couplings lay typically 10% from the measured ones, but small ones can be far off, and in four salts with nearly degenerate d orbitals Fe's Mössbauer splittings were mostly 1.6 to 3 times too large."}, "notes": ["The gradients are for atoms at rest. Vzz is the tensor's principal value of largest size. A site's number counts its element's sites in the structure's order.", "The gradients are those of the magnetic state, whose order, uneven filling of the orbitals or slight distortion can give a site a gradient or an asymmetry that the structure's symmetry forbids. Where it makes a site's atoms differ, the largest is given.", "The remaining notes are on the crystal's structure and ground state.", "r²SCAN puts the magnetic metals Cr, Fe and Co too low in energy beside many of their compounds, so one that has been made can seem unstable, most of all where that element is among its competing phases.", "r²SCAN can give a metal moments that are too large, or that the real one lacks, and can choose the wrong order."], "caution": "Some of these results are doubtful; see the notes after them.", "values": {"sites": {"Y1": {"Vzz_1e21_V_per_m2": 2.93, "asymmetry": 0.35}, "Y2": {"Vzz_1e21_V_per_m2": 2.49, "asymmetry": 0.38}, "Y3": {"Vzz_1e21_V_per_m2": 1.93, "asymmetry": 0.17}, "Fe": {"Vzz_1e21_V_per_m2": 1.67, "asymmetry": 0.28}, "Ag": {"Vzz_1e21_V_per_m2": 7.15, "asymmetry": 0.99}}}, "structure": {"cell": {"a": 6.899, "b": 11.814, "c": 5.009}, "sites": [["Y", "2a", 0, 0, 0], ["Y", "4g", 0.1397, 0.2944, 0], ["Y", "4h", 0.1766, 0.5927, 0.5], ["Fe", "2c", 0, 0.5, 0], ["Ag", "4h", 0.1001, 0.8522, 0.5]], "relaxed_in": "r²SCAN", "starting_structure": "a guess, made by putting other elements into a known structure and scaling its cell"}, "ground_state": {"method": "r²SCAN", "program": "dft", "energy_above_hull_meV_per_atom": 101, "magnetic_order": "antiferromagnetic"}, "notes_on_the_results": {"notes": ["By Löwdin's projections, Ag's d orbitals hold 9.73 electrons, and dxy + dx²−y² − (dxz + dyz)/2 − dz² is 0.00, with z along the axis of Vzz. These counts move charge from anions to cations, so they compare only between sites with like neighbours, and to about 0.03 electron. A positive imbalance makes Vzz more positive, but uneven p orbitals, which aren't counted, often outweigh it.", "At Y1, Y2, Y3 and Fe, a coarser mesh of k-points may change the gradient by up to a quarter, or by 0.04 × 10²¹ V/m² where it is small.", "Where the asymmetry is near 1, Vzz's sign and axis say little."]}, "run_times": {"this_property": ["r²SCAN single point with electric field gradients, 2 runs (16 atoms, spin-polarised): 95 s (210 k-points) and 7.5 min (504 k-points) on 16 vCPUs (Intel Xeon).", "r²SCAN single point (16 atoms, 210 k-points, spin-polarised): 4.6 min on 16 vCPUs (Intel Xeon).", "Together these used 3.7 vCPU-hours."]}}